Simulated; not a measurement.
{"formula": "Dy2O3", "space_group": "C2/m", "property": "point defect", "of": {"defect": "interstitial Dy"}, "method": {"name": "r²SCAN supercell at one k-point, searched from several starting structures in PBEsol, corrected for its size, and set against HSE06's band edges, with the 4f electrons of Dy held in the core, as many as Dy³⁺ has", "program": "VASP 6.6.1, with our DFT code for the band edges and the permittivity, and pydefect 0.10.1 for the correction", "known_error": "This sort of defect wasn't checked systematically, but donors' levels deeper than 0.1 eV were 0.4 eV from measured ones on average, and anion vacancies' 0.6 eV; any level at which the 4f shell of Dy gains or loses an electron is missing, and so is any charge that needs one; formation energies were 0.5 eV off for Schottky and Frenkel pairs, nearly all in halides, and a like calculation of neutral oxygen vacancies was 0.8 eV off."}, "notes": ["Charges from +3 to −1 were calculated, in a supercell of 75 atoms whose images lie 10.2 Å apart. There, at one mean-value k-point, away from Γ, VASP relaxed 18 defect structures with PBEsol, and then, with r²SCAN, the best at each charge that the defect held. A relaxation stops, often at its first step in the second functional, once it is predicted to gain under 4 meV more in the first or 8 meV in the second, and that gain is counted. One that runs out of steps may have up to 50 meV left. The size correction (after Kumagai and Oba) uses a static permittivity of 18 to 28 by axis.", "Aligned by the mean electrostatic potential, HSE06's valence-band top lies 0.72 eV below r²SCAN's, and its conduction-band bottom 0.26 eV above r²SCAN's, whose gap is 4.58 eV with the supercell's settings. The 4f electrons of Dy are held in the core, so any band edge, level or trapping that they would bring is left out. Unless it is said below, a deep level stays put while those edges move, so its depth changes by that edge's shift.", "Each charge's spin was chosen in PBEsol, at a k-point that splits degenerate levels, so a higher one may be the true one. Only its likeliest places were calculated, so a lower one may have been missed. Only the nearest neighbours are listed, so longer bonds may be left out. HSE06 often makes so wide a gap too narrow, by a few tenths of an eV or, in the widest, by over 2 eV, so levels may lie further from one edge or both than is given, and one just inside the true gap may be missed. The edges' error also passes into the formation energies of charged states, and of those with a shallow or localised carrier.", "The remaining notes are on the crystal's structure and ground state.", "Dy is calculated as trivalent, with its 4f electrons held in the core, so their moment and levels are left out. Its PAW file is pslibrary's, regenerated with an added f projector that was set by agreement with VASP.", "The gap in r²SCAN is usually too narrow, but the 4f levels that are left out, above all Pr's and Tb's, can really lie inside a wide gap, and make the real one narrower still."], "caution": "Some of these results are doubtful; see the notes after them.", "structure": {"cell": {"a": 13.91, "b": 3.486, "c": 8.596, "beta": 100.07}, "sites": [["Dy", "4i", 0.135, 0, 0.487], ["Dy", "4i", 0.1907, 0, 0.1373], ["Dy", "4i", 0.4669, 0, 0.1869], ["O", "2a", 0, 0, 0], ["O", "4i", 0.0287, 0, 0.6564], ["O", "4i", 0.2941, 0, 0.3764], ["O", "4i", 0.3251, 0, 0.0299], ["O", "4i", 0.3721, 0, 0.7175]], "relaxed_in": "r²SCAN", "starting_structure": "a calculated one from the Open Quantum Materials Database"}, "values": {"host_band_gap_eV": 5.56, "stable_charges": [3, 2, 1, 0], "further_charges_may_be_stable": true, "transition_levels": [{"charges": "+3/+2", "above_valence_band_eV": 4.56, "below_conduction_band_eV": 1.0}, {"charges": "+2/+1", "above_valence_band_eV": 4.85, "below_conduction_band_eV": 0.71}, {"charges": "+1/0", "above_valence_band_eV": null, "below_conduction_band_eV": null}], "formation_energy_with_fermi_level_at_valence_band_top_eV": {"+3": -8.88, "+2": -4.32, "+1": 0.53, "0": 5.93}, "formation_energy_with_fermi_level_in_mid_gap_eV": -0.54, "growth_for_these_energies": {"favours_the_defect": "most", "chemical_potentials_from_elements_at_0_K_eV": {"Dy": 0.0}, "in_equilibrium_with": ["elemental Dy"]}, "opposite_growth": {"chemical_potentials_from_elements_at_0_K_eV": {"Dy": -8.06}, "in_equilibrium_with": ["O₂ gas at 1000 K and 1 bar"], "adds_to_formation_energy_eV": 8.06}, "unpaired_electrons_outside_4f_shells": {"+3": 0, "+2": 1, "+1": 2, "0": 1}, "capture_of_a_carrier": {"charge_before": 2, "captures": "hole", "zero_phonon_line_eV": 4.56, "relaxation_energy_eV": 0.59, "mean_phonon_energy_meV": 59, "huang_rhys_factor": 10.0, "classical_barrier_to_nonradiative_capture_eV": 6.7, "emission_peak_if_radiative_eV": 3.97, "emission_width_at_300_K_eV": 0.49}}, "ground_state": {"method": "r²SCAN", "program": "our DFT code", "energy_above_hull_meV_per_atom": 27, "magnetic_order_without_4f_moments": "none"}, "notes_on_the_results": {"notes": ["At a charge of 0 the electron has a wide orbital made of the band's own states, so that electron's energy is counted from the conduction-band bottom, and moves with it from r²SCAN to HSE06. It isn't clear whether one of its orbitals shifts with a band edge from r²SCAN to HSE06, which leaves its donor level and its acceptor level unsettled.", "At a charge of +3, it has 7 O at 2.20 to 2.43 Å. At a charge of +2, with one unpaired electron and 60% of the atoms' spin on two Dy, it has 7 O at 2.24 to 2.47 Å. At a charge of +1, with two unpaired electrons and 34% of the atoms' spin on one Dy, it has 7 O at 2.30 to 2.51 Å and 2 Dy at 2.77 Å. At a charge of 0, with one unpaired electron and 41% of the atoms' spin on one Dy, it has 7 O at 2.29 to 2.59 Å and 2 Dy at 2.78 Å.", "At a charge of +2 the defect can capture a hole from the valence-band top, which frees 4.56 eV. The atoms then move, by 2.3 amu^½ Å in mass-weighted distance, and give 0.59 eV to phonons, so the emission peaks at 3.97 eV. Of that relaxation, 0.31 eV is the correction for the cell's size, mostly for the ions' polarisation beyond it. The motion and its forces are only those within the cell. By the forces that set off that motion, the phonons' mean energy is 59 meV, and so the Huang–Rhys factor is 10.0. That makes the band 0.44 eV wide at half its height in the cold, and 0.49 eV at 300 K. The two states' parabolas cross 6.7 eV up, which is the classical barrier to capture without light. Any error in HSE06's gap passes into these energies. Stiff modes rule the phonons' mean energy, so the Huang–Rhys factor is a lower bound. This isn't the light of a transition within Dy's own d or f shells, which wasn't calculated. The hole is taken from its band's edge, though by this method it first traps itself in this crystal, by 0.50 eV, which would lower the zero-phonon line by as much. In our tests in GaN, this method's emission peaks were 0.15 to 0.9 eV too low.", "These numbers aren't settled, and are only for information. Counted from the valence-band top, the runs put the level (+1/0) at 5.40 eV.", "With the Fermi level at the valence-band top, the formation energy is 11.65 eV at a charge of −1. By these runs that charge is never stable, and in a larger cell the defect may not keep it.", "O₂ is taken as no richer than at 1000 K and 1 bar, and all else is at 0 K. With the Fermi level less than 2.96 eV above the valence-band top its energy is below zero, so it would form until it had pushed the Fermi level back.", "The remaining notes are on the crystal's structure and ground state.", "The crystal lies 27 meV per atom above another structure of this formula, one from the Materials Project in space group Ia-3."]}, "run_times": {"this_property": ["Our DFT code, r²SCAN single point (15 atoms, 60 k-points): 9 s on 4 vCPUs (AMD EPYC).", "Our DFT code, HSE06 single point with band energies (15 atoms, 36 k-points, bands at 4 k-points): 94 s on 16 vCPUs (AMD EPYC).", "Our DFT code, r²SCAN single point with band energies (15 atoms, 108 k-points, bands at 4 k-points): 11 s on 4 vCPUs (AMD EPYC).", "Our DFT code, r²SCAN DFPT Γ-point phonons, permittivity and Born charges with their ground state (15 atoms, 60 k-points, 80-point k-mesh for the field's response in a reduced basis, 192-point k-mesh for the sum of the electric susceptibility): 12 min on 16 vCPUs (Intel Xeon).", "pydefect, finite-size charge corrections, 21 runs: 2 to 3 s each on 4 vCPUs (AMD EPYC), summing to 48 s.", "Its runs, timed or not, include those on the perfect crystal, and any on an element, but not those behind its hull of competing phases."]}}